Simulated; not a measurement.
{"formula": "LaRhTiO6", "space_group": "C2", "property": "refractive index and optical absorption", "method": {"name": "r²SCAN by independent particles, moved to HSE06's gap, without excitons, local fields, phonons or spin–orbit coupling", "program": "dft", "known_error": "We have no test on magnets, and in our tests on 54 other crystals with direct gaps over 1.2 eV, it missed the refractive index measured below the gap by 3% on average."}, "notes": ["The onsets share the error of HSE06's gap. In our one test on a magnet of a 4d or 5d metal HSE06's gap was about 2 eV wider than the measured one, and in 44 magnetic insulators of 3d metals it missed by 0.7 eV on average.", "Coordinates of k are in the reciprocal axes of the conventional cell.", "The remaining notes are on the crystal's structure and ground state.", "r²SCAN can choose the wrong magnetic order, or give one to a crystal that really has none."], "caution": "Some of these results are doubtful; see the notes after them.", "structure": {"cell": {"a": 11.25, "b": 8.708, "c": 5.234, "beta": 114.89}, "sites": [["La", "2a", 0, 0, 0], ["La", "2b", 0, 0.4039, 0.5], ["Rh", "4c", 0.2465, 0.7822, 0.7167], ["Ti", "4c", 0.2255, 0.6261, 0.1942], ["O", "4c", 0.1379, 0.2376, 0.8919], ["O", "4c", 0.143, 0.157, 0.3978], ["O", "4c", 0.1429, 0.462, 0.2809], ["O", "4c", 0.1442, 0.7879, 0.2871], ["O", "4c", 0.1448, 0.6166, 0.7904], ["O", "4c", 0.1483, 0.9359, 0.7801]], "relaxed_in": "r²SCAN", "starting_structure": "a calculated one from the Alexandria database"}, "values": {"refractive_index_at_long_wavelengths": 2.53, "electronic_permittivity": 6.4, "refractive_index_at_589_nm": 2.26, "refractive_index_at_589_nm_by_polarisation": {"at 56° from a": 2.06, "along b": 2.33, "at 31° from c": 2.39}, "birefringence_at_long_wavelengths": 0.303, "birefringence_at_589_nm": 0.334, "abbe_number": null, "onset_of_direct_absorption_at_1_per_μm_eV": 1.76, "onset_above_band_gap_eV": 0.03, "onset_of_direct_absorption_at_10_per_μm_eV": 1.85, "direct_absorption_at_589_nm_per_μm": 16, "efficiency_of_an_ideal_solar_cell_0.5_μm_thick_by_direct_absorption_percent": 24.4}, "ground_state": {"method": "r²SCAN", "program": "dft", "energy_above_hull_meV_per_atom": 92, "magnetic_order": "ferromagnetic", "kind_of_order_is_decided_in_this_method": false}, "notes_on_the_results": {"notes": ["Every transition is moved up by 1.26 eV, which makes the least direct gap 1.75 eV, as in HSE06. That is also its band gap, to within 0.02 eV.", "The transition across r²SCAN's least direct gap, at a point near k = (0.21, 0, 0.33), is weak: its Kane energy 2|p|²/m is 0.02 eV, as a mean over polarisations. No transition at that point up to 3.0 eV higher has a mean Kane energy of 1 eV.", "The polarisations' onsets lie close together: their spread, from where one reaches 1 per μm to where all do, is 0.06 eV.", "Up to 9 eV, the mean ε₂, smoothed by 0.1 eV, has 6 peaks, of which the lowest in energy and the most prominent are 4.5 at 2.0 eV, 5.5 at 3.2 eV, 6.4 at 5.9 eV and 6.6 at 6.7 eV.", "Light of 589 nm lies above the direct gap, so the index there is the real part of a complex one, which we haven't tested and which can change fast with the wavelength. The mean index doesn't rise from 656 nm to 486, where it is 3.18 and 2.57, so it has no Abbe number.", "Sunlight (AM1.5G) offers 21.7 mA/cm² above the band gap of 1.73 eV, of which a film 500 nm thick on a mirror, with no reflection at its front, absorbs 18.6. With only the radiative loss of a perfect absorber with that gap, a film's efficiency would be 24.4%. That is as uncertain as the absorption near the edge.", "The shift exceeds the gap that it corrects, so the strength of the absorption near the edge is uncertain. Where that absorption is strong, the index is uncertain too, even at long wavelengths. In a magnet one shift for all transitions is crude, and those within an ion's own shell, which colour many such crystals, are missing. r²SCAN misplaces the f levels of La, so the transitions from or to them are unreliable.", "HSE06 can hold up moments and open a false gap in a compound of a 4d or 5d metal that is really a metal, as many ruthenates and molybdates are.", "The remaining notes are on the crystal's structure and ground state.", "The crystal's relaxation began in space group P312 with 9 atoms in the primitive cell, and didn't keep that symmetry.", "The magnetic order is undecided, since an order that lay near or below parallel spins in rougher runs has no final run on this structure.", "Without a U, the gap in r²SCAN of a compound with moments on an open d shell can be several times too narrow.", "The ground state leaves out spin–orbit coupling, which is strong on Rh, and can change or remove the moments, and with them the order and any gap."]}, "run_times": {"this_property": ["HSE06 single point with band energies (18 atoms, 36 k-points, bands at 8 k-points, spin-polarised): 74 s on 16 vCPUs (AMD EPYC).", "r²SCAN single point with independent-particle optics (18 atoms, 175 k-points, 174 bands, k·p interpolation between the k-points, spin-polarised): 95 s on 16 vCPUs (AMD EPYC).", "r²SCAN single point with independent-particle optics (18 atoms, 175 k-points, 1 k-point for the optics, 65 empty bands, spin-polarised): 74 s on 16 vCPUs (AMD EPYC).", "Together these used 65 vCPU-minutes."]}}